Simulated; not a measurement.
{"formula": "La2Fe3Al9", "space_group": "C2/c", "property": "electric field gradients and quadrupole couplings", "method": {"name": "r²SCAN", "program": "dft", "known_error": "In our tests on 74 crystals, none a known magnet or with a U, 83 quadrupole couplings lay typically 10% from the measured ones, but small ones can be far off, and in four salts with nearly degenerate d orbitals Fe's Mössbauer splittings were mostly 1.6 to 3 times too large."}, "notes": ["The gradients are for atoms at rest. Vzz is the tensor's principal value of largest size. A coupling is the size of eQVzz/h, for the isotope's tabulated quadrupole moment Q (Stone, IAEA, INDC(NDS)-0833, 2021). A site's number counts its element's sites in the structure's order.", "The gradients are those of the magnetic state, whose order, uneven filling of the orbitals or slight distortion can give a site a gradient or an asymmetry that the structure's symmetry forbids. Where it makes a site's atoms differ, the largest is given. An NQR line leaves out the hyperfine field of that order, which would split it.", "The remaining notes are on the crystal's structure and ground state.", "r²SCAN puts the magnetic metals Cr, Fe and Co too low in energy beside many of their compounds, so one that has been made can seem unstable, most of all where that element is among its competing phases.", "A non-collinear magnetic order, of which none was calculated, may be lower.", "r²SCAN can give a metal moments that are too large, or that the real one lacks, and can choose the wrong order."], "caution": "Some of these results are doubtful; see the notes after them.", "values": {"sites": {"La": {"Vzz_1e21_V_per_m2": 2.64, "asymmetry": 0.93, "isotope": "139La", "quadrupole_coupling_size_MHz": 13.2, "highest_NQR_line_MHz": 2.56}, "Fe1": {"Vzz_1e21_V_per_m2": -2.5, "asymmetry": 0.19}, "Fe2": {"Vzz_1e21_V_per_m2": -1.42, "asymmetry": 0.5}, "Al1": {"Vzz_1e21_V_per_m2": 1.49, "asymmetry": 0.35, "Vzz_axis": "at 79° to its shortest bond (to Fe)", "isotope": "27Al", "quadrupole_coupling_size_MHz": 5.27, "highest_NQR_line_MHz": 1.55}, "Al2": {"Vzz_1e21_V_per_m2": 1.68, "asymmetry": 0.6, "Vzz_axis": "at 64° to its shortest bond (to Fe)", "isotope": "27Al", "quadrupole_coupling_size_MHz": 5.97, "highest_NQR_line_MHz": 1.69}, "Al3": {"Vzz_1e21_V_per_m2": 3.84, "asymmetry": 0.23, "Vzz_axis": "at 78° to its shortest bond (to Al)", "isotope": "27Al", "quadrupole_coupling_size_MHz": 13.6, "highest_NQR_line_MHz": 4.04}, "Al4": {"Vzz_1e21_V_per_m2": 1.52, "asymmetry": 0.15, "Vzz_axis": "at 84° to its shortest bond (to Fe)", "isotope": "27Al", "quadrupole_coupling_size_MHz": 5.38, "highest_NQR_line_MHz": 1.61}, "Al5": {"Vzz_1e21_V_per_m2": 1.84, "asymmetry": 0.32, "Vzz_axis": "at 85° to its shortest bond (to Fe)", "isotope": "27Al", "quadrupole_coupling_size_MHz": 6.51, "highest_NQR_line_MHz": 1.92}}}, "structure": {"cell": {"a": 13.363, "b": 7.516, "c": 10.73, "beta": 114.75}, "sites": [["La", "8f", 0.17, 0.0798, 0.2468], ["Fe", "4c", 0.25, 0.25, 0], ["Fe", "8f", 0.0834, 0.2379, 0.5027], ["Al", "4e", 0, 0.3659, 0.25], ["Al", "8f", 0.0612, 0.0926, 0.9266], ["Al", "8f", 0.0938, 0.4186, 0.0386], ["Al", "8f", 0.1008, 0.3219, 0.7474], ["Al", "8f", 0.2211, 0.4173, 0.4353]], "relaxed_in": "r²SCAN", "starting_structure": "a calculated one from the Alexandria database"}, "ground_state": {"method": "r²SCAN", "program": "dft", "energy_above_hull_meV_per_atom": 94, "magnetic_order": "ferrimagnetic"}, "notes_on_the_results": {"notes": ["By Löwdin's projections, Al2's p orbital along the axis of Vzz holds 0.68 electrons, and the two across it 0.78 each on average; Al3's p orbital along the axis of Vzz holds 0.59 electrons, and the two across it 0.80 each on average; Al5's p orbital along the axis of Vzz holds 0.68 electrons, and the two across it 0.80 each on average. These counts move charge from anions to cations, so they compare only between sites with like neighbours, and to about 0.03 electron. In our tests such counts followed large changes of a gradient, but not always those of about 10%.", "At La, Fe1 and Fe2, a coarser mesh of k-points may change the gradient by up to a quarter, or by 0.04 × 10²¹ V/m² where it is small.", "Where the asymmetry is near 1, Vzz's sign and axis say little."]}, "run_times": {"this_property": ["r²SCAN single point with electric field gradients, 2 runs (28 atoms, spin-polarised): 72 s (108 k-points) and 3.0 min (240 k-points) on 16 vCPUs (Intel Xeon).", "r²SCAN single point (28 atoms, 196 k-points, spin-polarised): 2.6 min on 16 vCPUs (Intel Xeon).", "Together these used 1.8 vCPU-hours."]}}